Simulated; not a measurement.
{"formula": "Sc8Co2Ru", "space_group": "C2/m", "property": "relaxed structure and formation energy", "method": {"name": "r²SCAN", "program": "dft", "known_error": "On magnetic metals in our tests, it missed measured formation enthalpies by 0.08 eV per atom and volumes by 2% on average. Its competing phases and elements may have used any of our builds. Put on one zero, their energies agreed within 0.13 meV per atom in nine of ten, but about one magnetic run in fifty ended in another state."}, "notes": ["A learned potential took the relaxation's first steps, and DFT finished it. No distortion of lower symmetry was looked for, except any that an order of spins or orbitals brings, so the crystal may be unstable against one.", "The hull is built from a list of measured and predicted phases of these elements, in the same method. Most of those were relaxed by a learned potential and then loosely by DFT, which in a few left the potential's cell as it was.", "In our tests the cohesive energies of 22 transition metals missed by 0.4 eV per atom on average, and a compound carries its elements' errors in proportion.", "The states at the Fermi level are averaged over about 0.1 eV.", "A label such as Sc1 counts that element's sites, in the structure's order.", "The formation energy is relative to hcp Sc (ferromagnetic in r²SCAN, unlike the real metal; the moments lower that metal by about 40 meV per Sc atom), ferromagnetic fcc Co (lower in r²SCAN than its usual form) and hcp Ru.", "r²SCAN puts the magnetic metals Cr, Fe and Co too low in energy beside many of their compounds, so one that has been made can seem unstable, most of all where that element is among its competing phases. In our tests, the formation energies of CoSb, Co₂P, Zr₂Co, HfCo₂, FeGe, FeSi and Cr₃Si lay about 0.1 to 0.2 eV per atom above measured ones, but those of Pt's alloys with Cr or Fe (CrPt₃, FePt, FePt₃ and Fe₃Pt) lay about as far below."], "caution": "Some of these results are doubtful; see the notes after them.", "values": {"formation_energy_eV_per_atom": -0.132, "energy_above_hull_meV_per_atom": 116, "cohesive_energy_eV_per_atom": 4.49, "band_gap_eV": 0.0, "states_at_fermi_level_per_eV_per_atom": 0.88, "unenhanced_sommerfeld_coefficient_mJ_per_K2_per_mol_of_atoms": 2.06, "density_g_per_cm3": 4.36, "volume_Å3_per_atom": 20.03, "magnetic_order": "antiferromagnetic", "kind_of_order_is_decided_in_this_method": false, "net_moment_μB_per_formula_unit": 0.0, "dimensions_of_bonding": 3, "is_polar": false, "nearest_neighbours_Å": {"Sc–Ru": 2.5, "Sc–Co": 2.55}, "neighbours": {"Sc1": "1 Ru at 2.50 Å, 2 Co at 2.82 Å and 10 Sc (6 at 3.13 to 3.19 and 4 at 3.59 to 3.67 Å)", "Sc2": "1 Ru at 2.68 Å, 2 Co at 2.70 Å and 12 Sc at 3.15 to 3.67 Å", "Sc3": "2 Co at 2.55 and 2.62 Å (107° apart), 9 Sc at 2.93 to 3.59 Å and 2 Ru at 3.32 and 3.37 Å", "Co": "8 Sc at 2.55 to 2.82 Å", "Ru": "12 Sc (4 at 2.50 to 2.68 and 8 at 3.32 to 3.37 Å) [distorted cuboctahedron]"}, "lowest_mixture_of_other_formulas": [{"formula": "ScCo", "space_group": "Pm-3m", "share_of_atoms": 0.364, "formation_energy_eV_per_atom": -0.295, "structure_is_from": "the Materials Project"}, {"formula": "Sc11Ru4", "space_group": "Fm-3m", "share_of_atoms": 0.341, "formation_energy_eV_per_atom": -0.411, "structure_is_from": "the Materials Project"}, {"formula": "Sc", "share_of_atoms": 0.295}], "energy_above_that_mixture_meV_per_atom": 116}, "structure": {"cell": {"a": 7.767, "b": 11.375, "c": 5.225, "beta": 107.35}, "sites": [["Sc", "4g", 0, 0.2198, 0], ["Sc", "4i", 0.3613, 0, 0.1878], ["Sc", "8j", 0.1975, 0.1305, 0.5944], ["Co", "4h", 0, 0.3137, 0.5], ["Ru", "2a", 0, 0, 0]], "relaxed_in": "r²SCAN", "before_relaxation": {"source": "a calculated one from the Alexandria database", "space_group": "C2/m", "cell": {"a": 7.738, "b": 11.547, "c": 5.196, "beta": 107.6}, "sites": [["Sc", "4g", 0, 0.2203, 0], ["Sc", "4i", 0.3624, 0, 0.186], ["Sc", "8j", 0.1991, 0.129, 0.5938], ["Co", "4h", 0, 0.3123, 0.5], ["Ru", "2a", 0, 0, 0]]}}, "notes_on_the_results": {"notes": ["Another structure of this formula, one from Alexandria in space group C2/m too but with its atoms arranged differently, lies 77 meV per atom below the crystal. That structure has a formation energy of −0.209 eV per atom and 19.4 Å³ per atom, and is listed with 11 atoms in its primitive cell. On its own mesh of k-points, that structure's gap is zero in r²SCAN.", "The magnetic order is undecided, since the lowest states are too close to rank with confidence. DFT often gives a metal weak moments that the real one lacks, so this one's may not be real."]}, "run_times": {"relaxation_and_ground_state": ["The learned potential PET-OMat, first guess at the structure, which DFT may not use (11 atoms): 6 s on 4 vCPUs (AMD EPYC).", "r²SCAN single point, 5 runs (11 atoms): from 18 s (150 k-points, light settings) to 52 s (45 k-points, spin-polarised) on 4 vCPUs (Intel Xeon), summing to 2.7 min.", "r²SCAN single point, 15 runs: from 17 s (11 atoms, 441 k-points) to 1.7 min (11 atoms, 441 k-points, spin-polarised) on 16 vCPUs (Intel Xeon), summing to 9.6 min.", "r²SCAN relaxation, 4 runs (11 atoms, 200 k-points, spin-polarised): from 58 s (2 steps) to 74 s (6 steps) on 16 vCPUs (Intel Xeon), summing to 4.2 min.", "r²SCAN single point with band energies (11 atoms, 441 k-points, bands at 292 k-points, spin-polarised): 3.1 min on 16 vCPUs (Intel Xeon).", "Together these used 4.7 vCPU-hours."]}}